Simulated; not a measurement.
{"formula": "Sr4CoFeO8", "space_group": "Cmmm", "property": "electric field gradients and quadrupole couplings", "method": {"name": "r²SCAN+U (U = 2.3 eV on Co and 2.5 eV on Fe)", "program": "dft", "known_error": "In our tests on 74 crystals, none a known magnet or with a U, 83 quadrupole couplings lay typically 10% from the measured ones, but small ones can be far off, and in four salts with nearly degenerate d orbitals Fe's Mössbauer splittings were mostly 1.6 to 3 times too large."}, "notes": ["The gradients are for atoms at rest. Vzz is the tensor's principal value of largest size. A coupling is the size of eQVzz/h, for the isotope's tabulated quadrupole moment Q (Stone, IAEA, INDC(NDS)-0833, 2021). A site's number counts its element's sites in the structure's order.", "The gradients are those of the magnetic state, whose order, uneven filling of the orbitals or slight distortion can give a site a gradient or an asymmetry that the structure's symmetry forbids. Where it makes a site's atoms differ, the largest is given. An NQR line leaves out the hyperfine field of that order, which would split it.", "The remaining notes are on the crystal's structure and ground state.", "In our tests on oxides, the gap in r²SCAN with a U missed measured ones by 0.5 eV on average, and was about as often too wide as too narrow.", "r²SCAN+U can choose the wrong magnetic order, or give one to a crystal that really has none."], "caution": "The crystal's structure or ground state is in some doubt; see the notes after the results.", "structure": {"cell": {"a": 5.471, "b": 12.305, "c": 5.47}, "sites": [["Sr", "4i", 0, 0.3587, 0], ["Sr", "4j", 0, 0.1412, 0.5], ["Co", "2a", 0, 0, 0], ["Fe", "2c", 0.5, 0, 0.5], ["O", "4i", 0, 0.1548, 0], ["O", "4j", 0, 0.343, 0.5], ["O", "8o", 0.2583, 0, 0.2583]], "relaxed_in": "r²SCAN+U (U = 2.3 eV on Co and 2.5 eV on Fe)", "starting_structure": "a guess, made by putting other elements into another crystal's structure, and relaxing or resizing it with learned potentials"}, "values": {"sites": {"Sr1": {"Vzz_1e21_V_per_m2": -2.63, "asymmetry": 0.26, "isotope": "87Sr", "quadrupole_coupling_size_MHz": 19.4, "highest_NQR_line_MHz": 3.21}, "Sr2": {"Vzz_1e21_V_per_m2": -2.16, "asymmetry": 0.31, "isotope": "87Sr", "quadrupole_coupling_size_MHz": 15.9, "highest_NQR_line_MHz": 2.63}, "Co": {"Vzz_1e21_V_per_m2": 10.6, "asymmetry": 0.0, "Vzz_axis": "along b (towards a neighbouring O)", "isotope": "59Co", "quadrupole_coupling_size_MHz": 108, "highest_NQR_line_MHz": 23.1}, "Fe": {"Vzz_1e21_V_per_m2": 1.32, "asymmetry": 0.02}, "O1": {"Vzz_1e21_V_per_m2": 4.47, "asymmetry": 0.01, "isotope": "17O", "quadrupole_coupling_size_MHz": 2.77, "highest_NQR_line_MHz": 0.83}, "O2": {"Vzz_1e21_V_per_m2": 9.58, "asymmetry": 0.0, "isotope": "17O", "quadrupole_coupling_size_MHz": 5.93, "highest_NQR_line_MHz": 1.78}, "O3": {"Vzz_1e21_V_per_m2": 12.4, "asymmetry": 0.02, "isotope": "17O", "quadrupole_coupling_size_MHz": 7.67, "highest_NQR_line_MHz": 2.3}}}, "ground_state": {"method": "r²SCAN+U", "program": "dft", "energy_above_hull_meV_per_atom": 0, "magnetic_order": "ferromagnetic", "kind_of_order_is_decided_in_this_method": false}, "notes_on_the_results": {"notes": ["By Löwdin's projections, Co's d orbitals hold 6.90 electrons, and dxy + dx²−y² − (dxz + dyz)/2 − dz² is +0.59, with z along the axis of Vzz. These counts move charge from anions to cations, so they compare only between sites with like neighbours, and to about 0.03 electron. A positive imbalance makes Vzz more positive, but uneven p orbitals, which aren't counted, often outweigh it.", "The remaining notes are on the crystal's structure and ground state.", "The magnetic order is undecided, since the lowest states are too close to rank with confidence.", "The gap depends on the order: in r²SCAN+U and on the same k-points, another state, with opposed spins and no net moment, has a gap that is 0.31 eV wider.", "The electrons with a U may settle in several states, and this is the lowest that a search found in this cell."]}, "run_times": {"this_property": ["r²SCAN+U single point with electric field gradients (14 atoms, 200 k-points, spin-polarised): 16 s on 16 vCPUs (Intel Xeon).", "r²SCAN+U single point (14 atoms, 200 k-points, spin-polarised): 11 s on 16 vCPUs (AMD EPYC).", "Together these used 7.2 vCPU-minutes."]}}